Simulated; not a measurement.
{"formula": "Cu9O2(SeO3)4Cl6", "space_group": "P1", "property": "Bader charges", "method": {"name": "r²SCAN+U (U = 3 eV on Cu), with Bader's analysis of the density", "program": "our DFT code", "known_error": "In our tests on over 100 crystals, our DFT code's and VASP's mean charges of an element differed by 0.01 e in the median, and by about 0.3 e at most, in perchlorates, where our DFT code's match a calculation with all the electrons."}, "notes": ["Sites are numbered by element in the order of the structure's list, and are given only where an element's atoms differ by 0.05 e or more.", "A Bader charge is not an oxidation state: in a salt it's usually smaller, and in an alloy it also counts how the atoms share the space.", "Our own script averages the atoms' charges, and gives any maximum of the density on a bond between two like atoms of a non-metal or metalloid to those atoms.", "The remaining notes are on the crystal's structure and ground state.", "The crystal's structure is within 0.1 Å of space group P-1.", "In our tests on ten oxides and oxychlorides of divalent Cu, the gap in r²SCAN with a U missed measured ones by 0.4 eV on average, and was from 1.0 too narrow to 0.4 too wide.", "r²SCAN+U can choose the wrong magnetic order, or give one to a crystal that really has none.", "With a U, an order of the d orbitals can distort a crystal far more than it really does."], "caution": "The crystal's structure or ground state is in some doubt; see the notes after the results.", "values": {"mean_charges_e": {"Cu": 1.21, "Se": 2.11, "Cl": -0.61, "O": -1.12}, "charges_of_unlike_sites_e": {"Cu1": 1.17, "Cu2": 1.23, "Cu3": 1.28, "Cu4": 1.24, "Cu5": 1.13, "Cu6": 1.23, "Cu7": 1.13, "Cu8": 1.23, "Cu9": 1.28, "Se1": 2.08, "Se2": 2.13, "Se3": 2.14, "Se4": 2.08, "Cl1": -0.57, "Cl2": -0.64, "Cl3": -0.62, "Cl4": -0.62, "Cl5": -0.64, "Cl6": -0.57}, "mean_basin_volumes_Å3": {"Cu": 11.0, "Se": 16.5, "Cl": 30.2, "O": 13.2}}, "structure": {"cell": {"a": 6.291, "b": 8.148, "c": 11.67, "alpha": 88.86, "beta": 75.31, "gamma": 67.31}, "sites": [["Cu", "1a", 0, 0, 0], ["Cu", "1a", 0.002, 0.9983, 0.5007], ["Cu", "1a", 0.059, 0.355, 0.5913], ["Cu", "1a", 0.1762, 0.9488, 0.7116], ["Cu", "1a", 0.4372, 0.3362, 0.7663], ["Cu", "1a", 0.5011, 0.0004, 0.5003], ["Cu", "1a", 0.5618, 0.6645, 0.2344], ["Cu", "1a", 0.8236, 0.0517, 0.288], ["Cu", "1a", 0.9448, 0.6457, 0.4092], ["Se", "1a", 0.121, 0.6424, 0.1391], ["Se", "1a", 0.2279, 0.2242, 0.3003], ["Se", "1a", 0.7719, 0.7762, 0.7005], ["Se", "1a", 0.8775, 0.3577, 0.8614], ["Cl", "1a", 0.2011, 0.755, 0.8582], ["Cl", "1a", 0.3817, 0.2498, 0.949], ["Cl", "1a", 0.4443, 0.7011, 0.4363], ["Cl", "1a", 0.5526, 0.3002, 0.5643], ["Cl", "1a", 0.6183, 0.7504, 0.0515], ["Cl", "1a", 0.7994, 0.2452, 0.1418], ["O", "1a", 0.0188, 0.8697, 0.136], ["O", "1a", 0.0775, 0.3838, 0.4181], ["O", "1a", 0.085, 0.0833, 0.3392], ["O", "1a", 0.1146, 0.3751, 0.7534], ["O", "1a", 0.1658, 0.0993, 0.5788], ["O", "1a", 0.284, 0.6105, 0.2397], ["O", "1a", 0.4793, 0.0997, 0.3419], ["O", "1a", 0.521, 0.8991, 0.6581], ["O", "1a", 0.7153, 0.3897, 0.7605], ["O", "1a", 0.8358, 0.9015, 0.4211], ["O", "1a", 0.884, 0.626, 0.2475], ["O", "1a", 0.9116, 0.9193, 0.6625], ["O", "1a", 0.9245, 0.6172, 0.5826], ["O", "1a", 0.9812, 0.1303, 0.864]], "relaxed_in": "r²SCAN+U (U = 3 eV on Cu)", "starting_structure": "a measured one from the Crystallography Open Database"}, "ground_state": {"method": "r²SCAN+U", "program": "our DFT code", "energy_above_hull_meV_per_atom": 2, "magnetic_order": "antiferromagnetic", "kind_of_order_is_decided_in_this_method": false}, "notes_on_the_results": {"notes": ["The remaining notes are on the crystal's structure and ground state.", "The crystal's relaxation began in space group C2/m with 33 atoms in the primitive cell, and didn't keep that symmetry.", "The magnetic order is undecided, since the lowest states are too close to rank with confidence.", "In rougher runs, whose k-points may differ, another magnetic order lies only 1.5 meV per Cu above the one that is given, and has a gap in r²SCAN+U that is about 0.3 eV narrower."]}, "run_times": {"this_property": ["Our DFT code, r²SCAN+U single point with Bader charges (66 atoms, 50 k-points, spin-polarised): 5.3 min on 32 vCPUs (AMD EPYC)."]}}